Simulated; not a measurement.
{"formula": "Dy8CoGa3", "space_group": "P6_3mc", "property": "orbital make-up of the electronic states", "method": {"name": "r²SCAN, with Löwdin's projections of the states", "program": "our DFT code", "known_error": "In our tests on 61 crystals, our DFT code and VASP agreed within 0.05 eV on a centre and 1 point on a share nine times in ten, but another choice of orbitals often changes a share by 10 to 60% of itself, and typically moves a centre by 0.1 eV, or by 0.3 for an early metal's d and 0.7 for a metal's p."}, "notes": ["Our DFT code projects the states on free atoms' orbitals, made orthogonal by Löwdin's method, and our own script averages over energy, so counts and shares are approximate.", "A shell's centre is the mean energy of the middle 80% of its filled states, over all its element's atoms, and its marks are the means around their 10% and 90% points. Its count includes its share of the bonds, so a formally empty shell has one too.", "Energies are from the valence-band top, and states are counted down to −12 eV, or −17 for Dy 5d, Ga 4s and Ga 4p. A shell may have gaps between its marks, so its centre is a mean and needn't be a level. Weight in a distant band can pull a mark far out, and the centre too.", "The shares of the highest filled and the lowest empty state are means over any states that are degenerate with them. Those within 0.3 eV can differ, since a flatter band nearby can outweigh that state.", "The rest of the states lies in shells that aren't named, such as most elements' outer s, or in no orbital, as between the atoms. Most metals' empty p shells aren't projected on, so their neighbours' counts and shares take in part of that weight.", "The d shell of Dy is wide enough to take in part of the neighbours' states, so its weight in the filled states can be too high.", "The remaining notes are on the crystal's structure and ground state.", "Dy is calculated as trivalent, with its 4f electrons held in the core, so their moment and levels are left out. Its PAW file is pslibrary's, regenerated with an added f projector that was set by agreement with VASP.", "r²SCAN can choose the wrong magnetic order, or give one to a crystal that really has none."], "caution": "The crystal's structure or ground state is in some doubt; see the notes after the results.", "structure": {"cell": {"a": 9.947, "c": 6.905}, "sites": [["Dy", "2a", 0, 0, 0], ["Dy", "2b", "1/3", "2/3", 0.0984], ["Dy", "6c", 0.1725, 0.8275, 0.7796], ["Dy", "6c", 0.4631, 0.5369, 0.4794], ["Co", "2b", "1/3", "2/3", 0.7128], ["Ga", "6c", 0.1638, 0.8362, 0.2286]], "relaxed_in": "r²SCAN", "starting_structure": "a calculated one from the Materials Project"}, "values": {"filled_shells": {"Dy 5d": {"electrons_per_atom": 2.1, "centre_eV": -1.66, "lower_mark_eV": -4.4, "upper_mark_eV": -0.4}, "Co 3d": {"electrons_per_atom": 7.9, "centre_eV": -1.73, "lower_mark_eV": -2.3, "upper_mark_eV": -1.1}, "Ga 4s": {"electrons_per_atom": 1.2, "centre_eV": -6.41, "lower_mark_eV": -7.1, "upper_mark_eV": -4.7}, "Ga 4p": {"electrons_per_atom": 2.5, "centre_eV": -1.81, "lower_mark_eV": -3.3, "upper_mark_eV": -0.7}}, "shares_within_0.3_eV_of_the_valence_band_top_percent": {"Dy 5d": 66, "Ga 4p": 15, "Co 3d": 5, "Ga 4s": 1, "the rest": 13}, "shares_within_0.3_eV_of_the_conduction_band_bottom_percent": {"Dy 5d": 72, "Ga 4p": 10, "Co 3d": 7, "Ga 4s": 1, "the rest": 11}, "shares_of_the_highest_filled_state_percent": {"Dy 5d": 67, "Co 3d": 11, "Ga 4p": 10, "the rest": 12}, "shares_of_the_lowest_empty_state_percent": {"Dy 5d": 58, "Ga 4p": 24, "Ga 4s": 1, "Co 3d": 1, "the rest": 15}}, "ground_state": {"method": "r²SCAN", "program": "our DFT code", "energy_above_hull_meV_per_atom": 0, "magnetic_order_without_4f_moments": "antiferromagnetic"}, "notes_on_the_results": {"notes": ["The remaining notes are on the crystal's structure and ground state.", "Calculated moments can open a gap as narrow as this crystal's in one that is really a metal, as r²SCAN's do in TaSe₂, though a real gap may also be wider."]}, "run_times": {"this_property": ["Our DFT code, r²SCAN single point with density of states (48 atoms, 48 k-points, 196-point k-mesh for the density of states, spin-polarised): 13 min on 16 vCPUs (AMD EPYC)."]}}